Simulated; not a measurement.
{"formula": "SrLaAl3O7", "space_group": "Cmm2", "property": "Bader charges", "method": {"name": "r²SCAN, with Bader's analysis of the density", "program": "our DFT code", "known_error": "In our tests on over 100 crystals, our DFT code's and VASP's mean charges of an element differed by 0.01 e in the median, and by about 0.3 e at most, in perchlorates, where our DFT code's match a calculation with all the electrons."}, "notes": ["Sites are numbered by element in the order of the structure's list, and are given only where an element's atoms differ by 0.05 e or more.", "A Bader charge is not an oxidation state: in a salt it's usually smaller, and in an alloy it also counts how the atoms share the space.", "Our own script averages the atoms' charges, and gives any maximum of the density on a bond between two like atoms of a non-metal or metalloid to those atoms.", "The remaining notes are on the crystal's structure and ground state.", "The gap in r²SCAN is typically 20 to 30% too narrow, by our tests."], "structure": {"cell": {"a": 11.126, "b": 11.202, "c": 5.23}, "sites": [["Sr", "4d", 0.161, 0, 0], ["La", "4e", 0, 0.3363, 0.0176], ["Al", "4c", 0.25, 0.25, 0.5092], ["Al", "4d", 0.357, 0, 0.547], ["Al", "4e", 0, 0.1431, 0.4715], ["O", "2a", 0, 0, 0.3463], ["O", "2b", 0, 0.5, 0.6904], ["O", "4d", 0.3664, 0, 0.215], ["O", "4e", 0, 0.1496, 0.8021], ["O", "8f", 0.1238, 0.2134, 0.3189], ["O", "8f", 0.2082, 0.3742, 0.6951]], "relaxed_in": "r²SCAN", "starting_structure": "a calculated one from the Materials Project"}, "values": {"mean_charges_e": {"Sr": 1.65, "La": 2.22, "Al": 2.55, "O": -1.65}, "charges_of_unlike_sites_e": {"O1": -1.69, "O2": -1.64, "O3": -1.58, "O4": -1.58, "O5": -1.67, "O6": -1.68}, "mean_basin_volumes_Å3": {"Sr": 16.9, "La": 18.8, "Al": 3.5, "O": 16.7}}, "ground_state": {"method": "r²SCAN", "program": "our DFT code", "energy_above_hull_meV_per_atom": 2, "magnetic_order": "none"}, "run_times": {"this_property": ["Our DFT code, r²SCAN single point with Bader charges (24 atoms, 128 k-points): 14 s on 16 vCPUs (AMD EPYC)."]}}